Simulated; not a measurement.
{"formula": "ScZrAg", "space_group": "C2/m", "property": "electric field gradients and quadrupole couplings", "method": {"name": "r²SCAN", "program": "dft", "known_error": "In our tests on 74 crystals, 83 quadrupole couplings of various elements lay typically 10% from the measured ones, and within 25% four times in five, though small ones can be far off."}, "notes": ["The gradients are for atoms at rest. Vzz is the tensor's principal value of largest size. A coupling is the size of eQVzz/h, for the isotope's tabulated quadrupole moment Q (Stone, IAEA, INDC(NDS)-0833, 2021)."], "caution": "Some of these results are doubtful; see the notes after them.", "values": {"sites": {"Sc": {"Vzz_1e21_V_per_m2": -1.6, "asymmetry": 0.66, "Vzz_axis": "at 64° to its shortest bond (to Ag)", "isotope": "45Sc", "quadrupole_coupling_size_MHz": 8.52, "highest_NQR_line_MHz": 1.74}, "Zr": {"Vzz_1e21_V_per_m2": 8.58, "asymmetry": 0.01, "isotope": "91Zr", "quadrupole_coupling_size_MHz": 36.5, "highest_NQR_line_MHz": 11.0}, "Ag": {"Vzz_1e21_V_per_m2": -3.11, "asymmetry": 0.17}}}, "structure": {"cell": {"a": 10.179, "b": 3.217, "c": 8.506, "beta": 114.2}, "sites": [["Sc", "4i", 0.0019, 0, 0.2111], ["Zr", "4i", 0.347, 0, 0.438], ["Ag", "4i", 0.3149, 0, 0.9041]], "relaxed_in": "r²SCAN", "starting_structure": "a calculated one from the Alexandria database"}, "ground_state": {"method": "r²SCAN", "program": "dft", "energy_above_hull_meV_per_atom": 52, "magnetic_order": "none"}, "notes_on_the_results": {"notes": ["At Zr and Ag, a coarser mesh of k-points may change the gradient by up to a quarter, or by 0.04 × 10²¹ V/m² where it is small."]}, "run_times": {"this_property": ["r²SCAN single point with electric field gradients, 2 runs (6 atoms): 9 s (1,600 k-points) and 20 s (3,375 k-points) on 16 vCPUs (AMD EPYC)."]}}